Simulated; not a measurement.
{"material": "amorphous SiO₂/largely crystalline HfO₂ with an oxide layer of Ac", "family": "dipole layers between amorphous silica and largely crystalline hafnia", "design": {"dopant": "Ac", "codopant": null, "share": 50}, "added_cations_1e14_per_cm2": {"Ac": 7.26}, "method": "Learned potentials made this structure. NEP89 quenched the two films, and PET-MAD relaxed them, and then, with every mass set to 25 u, melted the middle of the stack at 5000 K, held it at 3200 K for 4.5 ps, cooled it to 1400 K in 9 ps and then to 100 K, and relaxed it. r²SCAN at 500 eV (PAW, Γ point, dipole correction) then relaxed it for up to 12 steps, towards 0.12 eV/Å. Atoms tagged 0 stayed where the potentials put them, and those tagged 2 moved as one body. The undoped stacks' and crystalline oxides' values were calculated beforehand in the DFT code, with the same PAW files. A threshold shift is the vacuum step of a blank, which is the same stack with a layer of HfO₂, less this stack's.", "check_against_measurements": "This method missed its check: for six elements, differences between mean shifts were 0.32 V off, where 0.25 was allowed and predicting no change gives 0.44. That supports a large change's direction, and not its size. The other quantities are unchecked. No measured shift was compared for Ac.", "limits": "There is no silicon channel, gate metal or fixed charge, and the layer was put at the interface by hand. The potentials have no explicit long-range electrostatics. PET-MAD's energies favour large dipoles more than r²SCAN's do, so it probably exaggerates differences between layers. The slab's free faces can set its gap. The melt's height is fixed by an assumed volume for each oxide, which the added thickness mostly repeats.", "note": "This is one small glass. Its step scatters from glass to glass by 0.6 to 1.2 V, depending on the layer, so only the mean of many is a prediction. A state's shares are as the DFT code divides it among the atoms, and another division would give other shares.", "zero_of_the_shifts": "The blank only adds HfO₂ to HfO₂, which should shift nothing, yet its vacuum step lies 0.26 ± 0.05 V from that of the stack with no layer, for an unknown cause. So the zero of these shifts is unsure by about that much, and those from the blank were mostly more negative than the measured ones.", "threshold_shift_of_all_cells_V": {"mean": -0.705, "standard_error": 0.076, "cells": 128, "mean_from_the_stack_with_no_layer": -0.44}, "r2SCAN": {"vacuum_step_hafnia_less_silica_eV": 0.44, "slab_gap_eV": 3.281, "highest_filled_state_shares": {"O": 0.95, "Si": 0.0, "Hf": 0.04, "Ac": 0.01}, "lowest_empty_state_shares": {"O": 0.65, "Si": 0.29, "Hf": 0.0, "Ac": 0.06}, "threshold_shift_V": -2.08, "largest_force_left_eV_per_angstrom": 0.052, "dopants": {"Ac": {"effective_coordination_number": 4.91, "oxygen_bond_angstrom": 2.485, "share_of_its_oxygens_on_Si": 0.55, "share_of_its_oxygens_on_Hf": 0.41}}, "Si_O_Si_bridges": 41, "oxygens_on_one_Si": 14, "O_O_bonds": 0}, "HSE06_on_that_structure": {"vacuum_step_hafnia_less_silica_eV": 0.387, "slab_gap_eV": 4.241}, "structure_from_the_learned_potentials": {"cell_angstrom": [10.5, 10.5, 30.0], "elements": "O O Si O Si O Si O O O O Si O Si O O Si O O O O O O Si O O O O Si O O O Si Si Si O O Si O O Si O Si O O Si Si O O Si O Si Si O Si Si O O O O O O O O O O O Si O O Si Si O O Hf Hf O O O Hf Hf O O O O Hf Hf O Hf O Hf Hf O O O O O O O Hf Hf O O O O O O O O O Hf Hf O O O Hf Hf O O Hf O Hf O O O O Hf O Hf Hf O Hf Hf O O O O O Hf O Hf O O O Ac O O Ac O O Ac O O O Ac O O O O Ac Ac O Ac Ac", "tags": "00001100111011010101000000110000100001011011001110101111010001100100101011122122111212212221211121221111211112211212122221222111222112221212122111111111111111111111", "positions_angstrom": [[2.664, 7.051, 7.547], [5.564, 3.476, 8.018], [6.219, 0.589, 7.048], [2.446, 10.055, 8.958], [5.326, 5.115, 13.485], [9.956, 0.148, 9.431], [6.163, 3.412, 6.518], [1.375, 8.033, 5.514], [7.385, 6.405, 16.514], [6.591, 6.845, 10.141], [9.262, 5.218, 14.895], [8.824, 4.387, 7.336], [5.096, 6.243, 12.286], [4.342, 2.765, 11.941], [7.292, 1.156, 8.16], [4.263, 5.038, 14.679], [5.41, 6.345, 6.024], [3.959, 7.01, 9.977], [6.736, 7.254, 5.715], [7.71, 9.849, 10.32], [0.376, 8.959, 7.766], [8.032, 5.595, 8.016], [9.531, 3.603, 8.576], [0.558, 3.048, 8.598], [3.46, 4.846, 8.596], [6.916, 9.828, 6.314], [2.904, 9.206, 15.649], [4.551, 1.113, 11.79], [0.179, 8.973, 6.167], [4.008, 6.889, 5.33], [3.392, 2.081, 8.618], [5.607, 4.732, 5.7], [1.632, 8.246, 16.103], [7.649, 8.38, 6.506], [3.836, 6.4, 8.474], [9.908, 4.815, 6.195], [5.872, 1.86, 6.051], [8.029, 0.236, 11.686], [5.21, 6.528, 7.623], [0.857, 8.608, 10.449], [3.129, 10.368, 14.503], [7.77, 8.082, 8.116], [5.275, 7.255, 11.0], [9.222, 6.692, 10.064], [9.162, 8.438, 5.868], [3.307, 0.58, 7.996], [7.916, 6.81, 9.139], [3.002, 6.332, 18.652], [4.484, 9.805, 13.734], [0.934, 4.253, 6.09], [0.972, 6.193, 12.552], [4.21, 3.451, 8.882], [8.318, 0.594, 9.386], [5.501, 3.557, 12.854], [0.789, 9.595, 9.187], [5.206, 10.205, 12.366], [0.987, 2.714, 5.468], [4.548, 3.421, 10.465], [1.383, 4.032, 7.619], [1.86, 5.415, 5.456], [4.829, 0.07, 7.744], [1.051, 3.234, 10.096], [8.24, 1.616, 10.736], [2.594, 0.757, 6.541], [7.766, 3.491, 6.536], [0.276, 8.56, 15.313], [0.278, 0.039, 5.661], [2.464, 6.873, 5.927], [5.202, 8.837, 11.44], [0.528, 1.597, 7.85], [7.994, 6.221, 14.97], [1.073, 1.298, 6.32], [0.318, 5.223, 19.067], [2.466, 3.672, 16.961], [9.351, 5.157, 20.511], [2.446, 8.7, 24.249], [0.976, 8.703, 22.856], [1.536, 8.482, 17.691], [8.947, 8.711, 22.648], [2.448, 1.698, 24.248], [8.706, 8.426, 20.481], [9.82, 10.482, 20.778], [8.027, 6.463, 19.582], [1.3, 10.451, 24.67], [10.08, 0.244, 17.315], [2.447, 5.196, 24.246], [10.364, 3.449, 23.133], [4.472, 8.847, 18.813], [7.701, 5.201, 24.233], [3.745, 6.948, 24.619], [5.11, 6.95, 23.143], [3.702, 1.944, 20.392], [3.744, 10.449, 24.624], [8.107, 3.786, 19.56], [1.788, 9.099, 20.096], [9.837, 8.56, 18.888], [8.947, 1.7, 22.651], [0.037, 2.966, 13.53], [0.979, 5.198, 22.85], [5.108, 10.45, 23.146], [3.84, 5.337, 20.386], [8.26, 1.165, 15.643], [4.565, 0.01, 20.891], [5.337, 5.158, 18.43], [3.693, 8.704, 22.663], [10.186, 1.945, 19.082], [10.206, 6.977, 21.014], [4.87, 3.503, 21.008], [4.834, 1.637, 18.733], [6.222, 8.701, 22.85], [5.111, 3.449, 23.143], [1.198, 3.345, 18.454], [10.117, 3.379, 21.106], [6.225, 1.698, 22.856], [2.406, 6.778, 20.941], [10.366, 6.95, 23.132], [3.659, 8.548, 20.62], [8.998, 6.953, 24.601], [6.554, 10.448, 24.668], [7.7, 8.701, 24.235], [8.95, 5.202, 22.648], [7.237, 5.05, 18.163], [1.3, 3.45, 24.67], [8.996, 10.453, 24.612], [3.696, 1.697, 22.662], [3.48, 1.285, 15.168], [0.592, 10.415, 19.024], [6.353, 9.581, 17.186], [7.702, 1.699, 24.239], [10.362, 10.453, 23.136], [3.745, 3.446, 24.619], [5.904, 10.343, 18.941], [8.821, 1.864, 20.519], [6.225, 5.201, 22.849], [6.555, 3.454, 24.664], [1.303, 6.947, 24.664], [4.964, 6.962, 20.996], [8.995, 3.452, 24.604], [1.22, 7.156, 19.35], [3.696, 5.196, 22.663], [8.839, 1.994, 17.378], [0.978, 1.701, 22.854], [6.556, 6.952, 24.663], [7.056, 9.333, 20.184], [8.543, 9.176, 16.444], [7.663, 1.178, 18.968], [1.879, 10.313, 13.452], [10.469, 8.35, 12.995], [6.835, 5.358, 14.109], [6.754, 0.164, 12.672], [0.909, 5.969, 10.34], [8.304, 7.675, 14.353], [2.891, 3.059, 12.557], [2.098, 1.347, 19.117], [8.348, 3.046, 14.237], [7.301, 3.472, 16.848], [10.262, 3.288, 16.868], [2.171, 6.752, 15.798], [9.366, 0.014, 12.526], [1.48, 4.67, 14.72], [1.022, 1.602, 12.008], [2.581, 3.721, 19.949], [4.471, 7.266, 17.061], [4.584, 2.782, 16.618]]}, "structure_after_r2SCAN": {"cell_angstrom": [10.5, 10.5, 30.0], "elements": "O O Si O Si O Si O O O O Si O Si O O Si O O O O O O Si O O O O Si O O O Si Si Si O O Si O O Si O Si O O Si Si O O Si O Si Si O Si Si O O O O O O O O O O O Si O O Si Si O O Hf Hf O O O Hf Hf O O O O Hf Hf O Hf O Hf Hf O O O O O O O Hf Hf O O O O O O O O O Hf Hf O O O Hf Hf O O Hf O Hf O O O O Hf O Hf Hf O Hf Hf O O O O O Hf O Hf O O O Ac O O Ac O O Ac O O O Ac O O O O Ac Ac O Ac Ac", "tags": "00001100111011010101000000110000100001011011001110101111010001100100101011122122111212212221211121221111211112211212122221222111222112221212122111111111111111111111", "positions_angstrom": [[2.664, 7.051, 7.547], [5.564, 3.476, 8.018], [6.219, 0.589, 7.048], [2.446, 10.055, 8.958], [5.143, 5.243, 13.385], [9.947, 0.159, 9.409], [6.163, 3.412, 6.518], [1.375, 8.033, 5.514], [7.146, 6.641, 16.202], [6.538, 6.856, 10.11], [9.088, 5.508, 14.589], [8.824, 4.387, 7.336], [4.88, 6.32, 12.166], [4.2, 2.805, 11.901], [7.292, 1.156, 8.16], [4.168, 5.284, 14.639], [5.41, 6.345, 6.024], [3.907, 7.093, 9.912], [6.736, 7.254, 5.715], [7.681, 9.859, 10.293], [0.376, 8.959, 7.766], [8.032, 5.595, 8.016], [9.531, 3.603, 8.576], [0.558, 3.048, 8.598], [3.46, 4.846, 8.596], [6.916, 9.828, 6.314], [2.666, 9.379, 15.475], [4.431, 1.159, 11.724], [0.179, 8.973, 6.167], [4.008, 6.889, 5.33], [3.392, 2.081, 8.618], [5.607, 4.732, 5.7], [1.318, 8.472, 15.829], [7.649, 8.38, 6.506], [3.836, 6.4, 8.474], [9.908, 4.815, 6.195], [5.872, 1.86, 6.051], [7.937, 0.267, 11.664], [5.21, 6.528, 7.623], [0.846, 8.59, 10.401], [2.987, 10.422, 14.256], [7.77, 8.082, 8.116], [5.211, 7.332, 10.933], [9.191, 6.712, 10.084], [9.162, 8.438, 5.868], [3.307, 0.58, 7.996], [7.901, 6.814, 9.157], [2.694, 6.508, 18.266], [4.385, 9.772, 13.621], [0.934, 4.253, 6.09], [0.902, 6.164, 12.448], [4.21, 3.451, 8.882], [8.318, 0.595, 9.385], [5.299, 3.633, 12.868], [0.79, 9.596, 9.182], [5.1, 10.255, 12.279], [0.987, 2.714, 5.468], [4.585, 3.443, 10.441], [1.383, 4.032, 7.619], [1.86, 5.415, 5.456], [4.829, 0.07, 7.744], [1.071, 3.233, 10.067], [8.205, 1.638, 10.697], [2.594, 0.757, 6.541], [7.766, 3.491, 6.536], [-0.004, 8.834, 15.019], [0.278, 0.039, 5.661], [2.464, 6.873, 5.927], [5.169, 8.917, 11.314], [0.528, 1.597, 7.85], [7.78, 6.438, 14.686], [1.073, 1.298, 6.32], [0.042, 5.38, 18.697], [2.222, 3.738, 16.691], [9.07, 5.31, 20.1], [2.124, 8.863, 23.84], [0.653, 8.866, 22.446], [1.175, 8.733, 17.406], [8.624, 8.874, 22.239], [2.126, 1.861, 23.839], [8.361, 8.563, 20.061], [9.516, 10.647, 20.399], [7.706, 6.631, 19.241], [0.978, 10.614, 24.26], [9.826, 0.504, 16.904], [2.125, 5.359, 23.837], [10.041, 3.612, 22.724], [4.135, 9.03, 18.431], [7.378, 5.365, 23.824], [3.423, 7.112, 24.21], [4.788, 7.114, 22.734], [3.416, 2.098, 20.004], [3.421, 10.612, 24.215], [7.857, 3.952, 19.094], [1.459, 9.254, 19.757], [9.442, 8.784, 18.465], [8.624, 1.864, 22.242], [-0.246, 3.113, 13.304], [0.656, 5.362, 22.441], [4.785, 10.613, 22.737], [3.569, 5.5, 19.948], [7.891, 1.421, 15.34], [4.267, 0.172, 20.522], [5.036, 5.317, 18.106], [3.37, 8.867, 22.254], [9.894, 2.101, 18.717], [9.901, 7.144, 20.607], [4.591, 3.665, 20.608], [4.538, 1.794, 18.358], [5.9, 8.865, 22.441], [4.789, 3.612, 22.734], [0.937, 3.456, 18.155], [9.792, 3.531, 20.709], [5.902, 1.862, 22.447], [2.111, 6.936, 20.55], [10.043, 7.114, 22.723], [3.339, 8.716, 20.218], [8.675, 7.117, 24.192], [6.232, 10.611, 24.259], [7.377, 8.865, 23.826], [8.628, 5.366, 22.239], [6.93, 5.262, 17.806], [0.978, 3.614, 24.261], [8.673, 10.616, 24.202], [3.374, 1.86, 22.253], [3.322, 1.393, 14.77], [0.282, 10.544, 18.617], [5.983, 9.747, 16.778], [7.379, 1.862, 23.83], [10.04, 10.616, 22.727], [3.422, 3.609, 24.21], [5.574, 10.492, 18.53], [8.519, 1.985, 20.117], [5.902, 5.365, 22.44], [6.233, 3.617, 24.255], [0.98, 7.111, 24.255], [4.657, 7.127, 20.603], [8.672, 3.615, 24.195], [0.93, 7.304, 18.979], [3.374, 5.36, 22.254], [8.562, 2.245, 17.034], [0.656, 1.865, 22.445], [6.234, 7.115, 24.254], [6.733, 9.506, 19.787], [8.22, 9.488, 15.995], [7.362, 1.343, 18.56], [1.811, 10.251, 13.155], [10.226, 8.253, 12.762], [6.691, 5.519, 13.812], [6.629, 0.255, 12.593], [0.965, 5.903, 10.295], [7.993, 7.871, 13.986], [2.737, 3.153, 12.388], [1.787, 1.497, 18.807], [8.034, 3.254, 13.89], [7.033, 3.732, 16.453], [10.012, 3.518, 16.525], [1.821, 6.971, 15.533], [9.245, 0.043, 12.519], [1.066, 4.757, 14.648], [0.845, 1.619, 12.001], [2.282, 3.888, 19.63], [4.196, 7.448, 16.623], [4.398, 2.966, 16.231]]}, "run_times": ["melt and quench of 2 cells with the learned potential PET-MAD, 64 runs (164 atoms): 2,915 to 5,634 s each on 4 vCPUs (AMD EPYC, Intel Xeon).", "r²SCAN relaxation, 128 runs (164 atoms): 361 to 2,056 s each on 16 vCPUs (AMD EPYC, Intel Xeon).", "HSE06 single point, 4 runs (164 atoms): 862 to 1,192 s each on 16 vCPUs (AMD EPYC)."]}